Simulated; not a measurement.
{"film": "RhAl", "face": "RhAl(110)", "precursor": "Rh(Me-amd)(CO)2", "co_reactants": ["Al(CH3)3", "H2"], "abbreviations": {"HMe-amd": "N,N'-dimethylacetamidine, C4H10N2", "Me-amd": "N,N'-dimethylacetamidinate, C4H9N2"}, "about": "A calculated cycle of thermal atomic layer deposition (ALD), in growth on one face of the film itself, so it says nothing of nucleation on another material. Its values are calculated, and use a measurement only where they say so. The precursor and the process may never have been tried, and volatility wasn't calculated. * marks an adsorbed species, (g) a gas and (s) a solid. Formulas show which atoms are joined, and no multiple bonds.", "caveat": "In rev-vdW-DF2's tests of this slab with Cl, CO and an adatom, a finer k-mesh than the energies' moved an energy of adsorption by up to 0.04 eV (2.3%), a wider cell (where the site was the same) by 0.009 eV (0.5%), and more held layers by 0.06 eV (3.7%), where the percentages are of those energies' mean size.", "series": ["Thermal ALD on RhAl(110) with Al(CH3)3 and then H2, in which the metal's precursor changes", "Thermal ALD on RhAl(110) from Rh(Me-amd)(CO)2, in which the co-reactant changes", "Thermal ALD from Rh(Me-amd)(CO)2 and Al(CH3)3 and then H2, in which the film or its face changes"], "conditions": "Rh(Me-amd)(CO)2 at 10 Pa for 2 s, then Al(CH3)3 at 100 Pa for 10 s, then H2 at 100 Pa for 10 s, each followed by 5 s in vacuum. Single Al(CH3)3 units are in equilibrium with larger molecules, which are taken to land as such units with no barrier.", "method": {"slab": "The slab was cut from the crystal at rev-vdW-DF2's lattice (a = 2.990 Å), and is 6.4 Å thick, with its lowest 50% of atoms held and Al and Rh outermost. In rev-vdW-DF2 it had the lowest surface energy of 8 endings of 5 low-index faces that aren't polar, each in its smallest cell, at chemical potentials midway between those of the film's equilibria with its two neighbouring solids.", "dft": "Plane-wave PAW DFT in our DFT code. Each adsorbed fragment and each step was calculated alone on a slab about 11 to 14 Å wide. Learned potentials proposed poses and paths, and rev-vdW-DF2 gave the structures and the adsorbates' harmonic vibrations. r²SCAN+rVV10, optB88-vdW and RPBE are single points on those. optB88-vdW is close kin to rev-vdW-DF2, so their agreement shows little. RPBE has no dispersion, and can leave a molecule unbound on those structures, which acts as a false barrier to its landing, so its kinetics means little for bulky precursors.", "network": "The steps were listed by rule: the loss of each ligand, the scissions of small fragments, chosen transfers of H and of ligands, and the ways to volatile products. A step outside that list may be faster. A metal complex or silane that any of our cycles doses is taken only in the pose in which it lands, even where a step makes it on the face. Some have a form that is lower by 0.2 to about 2 eV, so such a step can be far too slow. A larger ligand breaks down only by the one or two routes that a rough search with the learned potential PET-MAD found easiest, and takes H in one order. That choice matters: for one Ru precursor, adding other cycles' carbon fragments cut the growth 7 to 600 times, and the precursor's own deposition thousands of times. The co-reactant by itself runs on all this cycle's steps, which depend on the precursor's ligands, so its own deposit, and whether growth counts as self-limited, can differ greatly between cycles on one face.", "rates": "Harmonic transition-state theory, on the adsorbates' own modes less a saddle's lowest, with those under 50 cm⁻¹ raised to that, and ideal gases with their full entropy. There's no tunnelling, and equivalent paths count once. Diffusion and a molecule's landing in its adsorbed state are assumed to have no barrier. An atom joins or leaves a solid, with no barrier, as a bare adatom. On a flat face a lone one usually lies well above the solid, so the last ligand may leave more easily at a real step or island. A metal atom can also do so with one of the face's O, as at a kink, and in a further run with one halogen. Either can give etching, which may or may not be real. Where DFT's layers of a compound film's own elements, or of Al or Zn, gather into islands, atoms also pass straight between those and the solids, which can speed etching as well as growth, though a step's values are a lone adatom's. Other atoms first have to leave theirs.", "simulation": "Our own mean-field rate equations, with 15 sites a nm² and nothing fitted to measurements, ran from the clean face for up to 100 cycles. Residues can go on building up for thousands, so even a growth that isn't marked as still changing may later fall, or stop. By-products never return, one with a metal, Si or B but no C or H leaves no faster than its vapour pressure in that functional allows (where it isn't also a reactant, and the calculated solids and 100 Pa of O2 can make it up; RPBE's is often many powers of ten above the others', and can give false etching), and the face keeps its structure. In a cycle, residues stay on top and block the face, and a solid that their chemical potentials favour is only noted. The precursor was also run by itself, on the steps that all its cycles on this face share, and once more with its metal's carbides, nitrides, oxides and phosphides free to grow and one atomic layer of the film within reach. Any carbon of its own can also become graphite, with no barrier, in a third such run, and in no other. In those three its own O, and its N except on a nitride, are crowded as its other fragments are. No other solid has a surface of its own, so the model can miss the growth of an oxide that ends a real window. The cycles ended sooner only where they repeated exactly, or were very slow to integrate. Any others are marked as still changing if their deposit varied by over 5% plus 0.005 atoms a nm² in the last 30, unless they swing. A swing's mean can depend on the time steps. The metal and each calculated compound of the film's two elements can grow, with no barrier to nucleation or to mixing, though a bare metal atom reaches a compound only through its pure solid, and one atomic layer of the earlier film can react in each cycle, or in the whole of a reactant's run by itself. Many windows rest on that depth. Bare foreign adatoms that are under 1e-20 a site name no solid, unless the face also holds islands of them, or bare carbon chains.", "crowding": "A fragment's binding weakens as in DFT's layers of it, or of one with the same two or more atoms other than H, and steeply beyond the densest, which a small cell can make too sharp for a large ligand. Any other, and NH3, is raised by the layer's spreading pressure times its van der Waals footprint, and if it's volatile by at most its binding. Any attraction in DFT's layers is left out, unless single atoms gather into islands. A gas with a calculated vapour pressure counts as volatile above 1e-4 Pa, a sharp switch that can itself start or stop the growth. Only this cycle's own layers lend their curves, so another cycle on this face may crowd the same fragment differently. A molecule that may lie on top of the layer takes almost no room, so one that evaporates slowly can pile up past a layer. A metal complex's saddle is raised as its reactants are, and any other by the mean of its two sides. There are no hydrogen bonds between unlike species, so NH3 and H2O are hindered too much. In 5678 of our rev-vdW-DF2 calculations of a fragment or a saddle in a layer of another, made after this rule was chosen, the mean rise was 0.52 eV, and 0.80 eV by this rule, whose mean error was 0.50 eV (77% of the rises' mean size). 40% of those layers were of O, CO, Cl or F, and 75% on pure metals. A full layer can jam, since a step's products need their whole size in it, which can give a false lack of growth. Growth can be very sensitive to those sizes: making one residue 7% smaller cut one cycle's a hundredfold, and giving fragments that differ only in H their own sizes, in place of one, moved some onsets by over 200 K, in several functionals alike. The model also assumes that H crowds only H, that bare metal atoms crowd only each other, that a co-reactant's own O, N, halogen, Si, B, Al or Zn species crowd only each other (but for O beside a halide or oxide precursor), and that all the rest crowd each other. In DFT's layers those groups do crowd each other. The assumption stands in for a real layer's defects and for reactions on top of it, so the groups' amounts can add up to more than a real face holds. One further run has a single group. Where a layer was calculated in two cells, and its lone fragment binds more strongly in the wider one than in the narrower, that gain counts as part of the crowding here, also for the fragments that take its curve, and so isn't in the printed steps."}, "checks_against_measurements": ["This model missed our pass mark against published processes (70% of each outcome right, and temperatures within 50 K, better than guessing their median and 75% in order). So did an earlier version, whose cases guided its changes. It ran at its own doses, on flat faces, and is fitted to no case, but wasn't built blind to any. Growth counted, self-limited or not, at any temperature that the paper tried, unless one foreign solid stayed favoured. The figures are rev-vdW-DF2's. Its new cases are too few for a pass. Of 6 processes that grew the metal, it grew it in 3, but all of those are just old cases with one more dose. In 6 that grew an oxide or a nitride, it grew no metal, but nothing else either. For 7 precursors, its temperatures of decomposition were a mean 219 K from the published ones (42% of the absolute temperature; +162 K with its sign), or 120 K (23%; +40 K) if their carbon can become graphite, against 85 K for guessing their median. Many of the published ones are only upper bounds, and one is disputed. On the old cases, which are no test of the changes, it grew the metal in 19 of the 24 that did (RPBE in 4, and rev-vdW-DF2 in 2 if every adsorbate crowds every other), and wrongly in 3 of the 11 that didn't. It was off by 78 K (16%; +58 K) in 18 lowest reported temperatures of growth, against 47 K for guessing, and by 267 K (50%; +255 K) in 8 of decomposition, or 126 K (24%; +37 K) with graphite, against 86 K. Temperatures outside 50 to 650 °C count as those ends, and without graphite 9 of the 15 precursors didn't decompose below 650 °C. Most of the processes that grew the metal burn the ligands of Ru, Rh or Ir, and none confirms the model's growth from a chloride, or of a silicide or an aluminide.", "Against the tabulated enthalpies of 26 whole reactions of 12 precursors (halides, carbonyls and RuO₄), for each molecule of precursor, the mean absolute error was 1.57 eV (47% of the mean size) in rev-vdW-DF2, 1.59 (47%) in r²SCAN+rVV10, 1.94 (57%) in optB88-vdW and 1.76 (52%) in RPBE. Every one was too far uphill in every method, so the methods' spread doesn't show this error. VASP repeated three of them in all but RPBE, and was a further 0.05 to 0.36 eV uphill (2% to 13% of the error). In rev-vdW-DF2, 93 differences between them of over 0.3 eV (5.1 on average) were 15% off, and 95% had the right sign. So rev-vdW-DF2 missed our pass mark (0.5 eV and 15%). For 3 that burn two precursors' ligands, the mean absolute error was 5.53 eV (8.9% of the mean size) in rev-vdW-DF2, 4.46 (7.1%) in r²SCAN+rVV10, 5.67 (9.1%) in optB88-vdW and 4.88 (7.8%) in RPBE. So rev-vdW-DF2 missed our pass mark (the same).", "Against 15 barriers of small molecules on Ru, Rh, Ir and NiAl, derived from measurements (three are those of functionals that match molecular beams, one of them RPBE), the mean absolute error was 0.41 eV (46% of the mean size) in rev-vdW-DF2, 0.50 (55%) in r²SCAN+rVV10, 0.35 (39%) in optB88-vdW and 0.16 (18%) in RPBE. On average rev-vdW-DF2 put the 7 from the gas 0.56 eV (77%) too low, the 5 splittings on the surface 0.29 eV (31%) too low and the 3 recombinations 0.28 eV (22%) too high. In rev-vdW-DF2, 29 differences between them of over 0.2 eV (0.87 on average) were 58% off, and 86% had the right sign. So rev-vdW-DF2 missed our pass mark (0.2 eV and 25%, with differences under 50% off and 85% right in sign). RPBE met it. Trends between faces are barely tested. No measured case had a halogen, a precursor or a large ligand, or was on Mo or a silicide.", "Against 9 binding energies of H, O and small molecules on Ru, Rh and Ir, derived from measurements, the mean absolute error was 0.33 eV (29% of the mean size) in rev-vdW-DF2, 0.49 (43%) in r²SCAN+rVV10, 0.33 (29%) in optB88-vdW and 0.29 (25%) in RPBE. In rev-vdW-DF2, all of them were too strong. RPBE's error is mostly that of NH₃ and two alkanes, which it binds too weakly or not at all. In rev-vdW-DF2, 7 differences between them of over 0.2 eV (0.61 on average) were 25% off, and 100% had the right sign. So rev-vdW-DF2 missed our pass mark (0.2 eV and 25%, with differences under 50% off and 85% right in sign). Trends between faces are barely tested. No measured case had a halogen, a precursor or a large ligand, or was on Mo or a compound."], "this_network": {"fragments": 81, "steps": {"with a saddle": 129, "with an estimated top": 4}, "layers": 20}, "how_steps_are_given": "Each functional's list is the reaction energy and the barrier (electronic, in eV), and log10 of the rate constant per second at 200, 300 and 400 °C. All are for the bare face, and count from reactants that lie apart, so crowding changes them. A rate is the constant times each reactant's coverage, and a landing's is for one site at its dose's pressure. The bonds and the prefactor are rev-vdW-DF2's, and the prefactor goes with the electronic barrier at 300 °C. The lists of fastest steps rank only scissions, chosen transfers and desorption, and not additions or most other reverse steps, which may be faster.", "cycle": {"simulation": "rev-vdW-DF2's at 75 °C", "outcome": "unlimited growth, off the film's composition, with solid Al2O3 favoured", "its last cycle's balance for each Rh atom, to two figures, without traces but with side reactions, which an endless supply of gas can make huge": "Rh(Me-amd)(CO)2(g) → Rh(s) + 0.98 CH3NC(CH3)NCH2(g) + 2 CO(g) + 0.48 H2(g)", "doubt": "For its gases to leave at 75 °C, the model's crowding has to weaken their binding: CH3NC(CH3)NCH2's by at least 1.1 eV. On a real face they may stay, or react in another way.", "route": "One closed route along that cycle's net flows, for one unit of Rh. Others run beside it, so its net reaction needn't be the balance. On balance this route takes up no Al(CH3)3 and H2.", "net": {"reaction": "Rh(Me-amd)(CO)2(g) → Rh(s) + CH3NC(CH3)NCH2(g) + 2 CO(g) + 1/2 H2(g)", "electronic energy, and free energy at 200, 300 and 400 °C with each gas at 1 bar, in eV": {"rev-vdW-DF2": [2.49, 0.56, 0.22, -0.12], "r²SCAN+rVV10": [2.68, 0.76, 0.41, 0.07], "optB88-vdW": [2.44, 0.52, 0.17, -0.17], "RPBE": [2.4, 0.48, 0.14, -0.2]}, "agreement": "The functionals agree on the sign at 300 °C, where they differ by up to 0.27 eV, or 115% of its mean size.", "by_other_methods": {"about": "Enthalpy at 298 K, partly from measurement. The gases and the solid's free atoms are in each method, in Gaussians, with rev-vdW-DF2's vibrations. The atoms condense by their elements' measured enthalpies of sublimation (CRC Handbook, 2000), and a compound forms from its elements in rev-vdW-DF2. It has no spin–orbit coupling, whose lowering of a heavy atom would put deposition further downhill. No rate or simulation uses it. Against the tabulated enthalpies of 12 reductions of gaseous halides and oxides by H₂, the mean absolute error was 0.46 eV (20% of the mean size) in ωB97M-V, 0.55 (23%) in ωB97M(2) and 0.35 (15%) in CCSD(T). So ωB97M-V missed our pass mark (0.5 eV and 15%). On the 26 reactions by which the slabs' methods were checked, the mean absolute error was 0.72 eV (21% of the mean size) in ωB97M-V, 0.85 (25%) in ωB97M(2) and 0.32 (9.4%) in CCSD(T). On the 3 that burn ligands, the mean absolute error was 1.68 eV (2.7% of the mean size) in ωB97M-V, 1.68 (2.7%) in ωB97M(2) and 0.32 (2.1%) in CCSD(T) (on the 1 that gave a value). No scored case had Rh or Ir.", "enthalpy_at_25_°C_eV": {"CCSD(T)": 1.55, "ωB97M-V": 1.14, "ωB97M(2)": 1.81}}}, "doses": [{"dose": "Rh(Me-amd)(CO)2", "sum": "Rh(Me-amd)(CO)2(g) → Rh(s) + CH3NC(CH3)NCH2(g) + 2 CO(g) + 1/2 H2(g)", "steps": [{"step": "Rh(Me-amd)(CO)2(g) → Rh(Me-amd)(CO)2*", "rev-vdW-DF2": [-3.02, 0.0, 3.7, 3.7, 3.6], "r²SCAN+rVV10": [-3.42, 0.0, 3.7, 3.7, 3.6], "optB88-vdW": [-3.05, 0.0, 3.7, 3.7, 3.6], "RPBE": [-1.01, 0.0, 3.7, 3.7, 3.6]}, {"step": "Rh(Me-amd)(CO)2* → Rh(CO)2* + Me-amd*", "rev-vdW-DF2": [-0.73, 0.07, 12.2, 12.4, 12.4], "r²SCAN+rVV10": [-0.75, 0.09, 12.0, 12.2, 12.3], "optB88-vdW": [-0.72, 0.04, 12.6, 12.7, 12.7], "RPBE": [-0.83, 0.02, 12.8, 12.8, 12.8], "bonds_at_the_saddle": "Rh–N 2.59 Å", "log10_prefactor": 13.0}, {"step": "Me-amd* → CH3NC(CH3)NCH2* + H*", "rev-vdW-DF2": [-0.12, 0.69, 6.5, 7.6, 8.3], "r²SCAN+rVV10": [-0.16, 0.66, 6.8, 7.8, 8.5], "optB88-vdW": [-0.02, 0.79, 5.4, 6.6, 7.5], "RPBE": [0.13, 0.91, 4.2, 5.6, 6.7], "bonds_at_the_saddle": "C–H 1.54 Å", "log10_prefactor": 13.6}, {"step": "CH3NC(CH3)NCH2* → CH3NC(CH3)NCH2(g)", "rev-vdW-DF2": [2.6, 2.6, -7.7, -3.0, 0.2], "r²SCAN+rVV10": [2.86, 2.86, -10.5, -5.3, -1.7], "optB88-vdW": [2.6, 2.6, -7.7, -3.0, 0.2], "RPBE": [1.14, 1.14, 7.9, 9.8, 11.2], "log10_prefactor": 19.8}, {"step": "Rh(CO)2* → Rh(CO)* + CO*", "rev-vdW-DF2": [0.37, 0.65, 6.3, 7.5, 8.4], "r²SCAN+rVV10": [0.34, 0.61, 6.8, 8.0, 8.8], "optB88-vdW": [0.32, 0.63, 6.5, 7.7, 8.5], "RPBE": [0.16, 0.62, 6.7, 7.8, 8.6], "bonds_at_the_saddle": "Rh–C 2.63 Å", "log10_prefactor": 13.3}, {"step": "Rh(CO)* → Rh* + CO*", "rev-vdW-DF2": [0.17, 0.42, 8.1, 8.8, 9.4], "r²SCAN+rVV10": [0.16, 0.38, 8.6, 9.2, 9.7], "optB88-vdW": [0.18, 0.46, 7.7, 8.5, 9.1], "RPBE": [0.15, 0.56, 6.6, 7.6, 8.4], "bonds_at_the_saddle": "Rh–C 2.50 Å", "log10_prefactor": 12.6}, {"step": "CO* → CO(g)", "times": "2", "rev-vdW-DF2": [1.88, 1.88, -3.6, -0.3, 2.0], "r²SCAN+rVV10": [2.06, 2.06, -5.5, -1.9, 0.7], "optB88-vdW": [1.81, 1.81, -2.9, 0.3, 2.5], "RPBE": [1.52, 1.52, 0.2, 2.9, 4.7], "log10_prefactor": 16.3}, {"step": "2 H* → H2*", "times": "1/2", "rev-vdW-DF2": [0.47, 0.48, 7.8, 8.9, 9.7], "r²SCAN+rVV10": [0.49, 0.49, 7.6, 8.8, 9.6], "optB88-vdW": [0.45, 0.48, 8.0, 9.1, 9.9], "RPBE": [0.43, 0.45, 8.3, 9.3, 10.0], "bonds_at_the_saddle": "H–H 1.18 Å", "log10_prefactor": 13.2}, {"step": "H2* → H2(g)", "times": "1/2", "rev-vdW-DF2": [0.52, 0.52, 9.4, 10.3, 10.9], "r²SCAN+rVV10": [0.71, 0.71, 7.3, 8.5, 9.4], "optB88-vdW": [0.41, 0.41, 10.5, 11.2, 11.6], "RPBE": [0.3, 0.3, 11.7, 12.1, 12.5], "log10_prefactor": 14.8}, {"step": "Rh* → Rh(s)", "reaction_energy_eV": {"rev-vdW-DF2": -1.04, "r²SCAN+rVV10": -1.07, "optB88-vdW": -0.93, "RPBE": -0.76}}]}]}, "competing_reactions": {"fastest_steps_of_each_reactant_and_ligand": {"Rh(Me-amd)(CO)2*": [{"step": "Rh(Me-amd)(CO)2* → Rh(CO)2* + Me-amd*", "values": "as above"}, {"step": "Rh(Me-amd)(CO)2* → Rh(Me-amd)(CO)* + CO*", "rev-vdW-DF2": [-0.73, 8.4, 9.3, 10.0], "r²SCAN+rVV10": [-0.8, 8.3, 9.3, 9.9], "optB88-vdW": [-0.68, 0.56, 8.0, 9.0, 9.7], "RPBE": [-0.7, 0.25, 11.3, 11.7, 12.0], "bonds_at_the_saddle": "Rh–C 2.89 Å", "log10_prefactor": 13.9}, {"step": "Rh(Me-amd)(CO)2* → Rh(CH3NC(CH3)NCH2)(CO)2* + H*", "rev-vdW-DF2": [-0.17, 6.2, 7.6, 8.6], "r²SCAN+rVV10": [-0.25, 0.92, 5.7, 7.2, 8.3], "optB88-vdW": [-0.05, 0.97, 5.3, 6.8, 7.9], "RPBE": [0.0, 0.77, 7.3, 8.5, 9.4], "bonds_at_the_saddle": "C–H 2.00 Å", "log10_prefactor": 15.3}, {"step": "Rh(Me-amd)(CO)2* → Rh(Me-amd)(CO)2(g)", "rev-vdW-DF2": [3.02, 3.02, -11.5, -6.0, -2.2], "r²SCAN+rVV10": [3.42, 3.42, -15.7, -9.5, -5.1], "optB88-vdW": [3.05, 3.05, -11.8, -6.2, -2.4], "RPBE": [1.01, 1.01, 10.0, 11.7, 12.9], "log10_prefactor": 20.6}], "Al(CH3)3*": [{"step": "Al(CH3)3* → Al(CH3)2* + CH3*", "rev-vdW-DF2": [-0.13, 0.0, 13.0, 13.1, 13.1], "r²SCAN+rVV10": [-0.29, 0.0, 13.0, 13.1, 13.1], "optB88-vdW": [-0.01, 0.03, 12.8, 12.8, 12.8], "RPBE": [-0.05, 0.02, 12.9, 12.9, 12.9], "bonds_at_the_saddle": "Al–C 3.10 Å", "log10_prefactor": 13.1}, {"step": "Al(CH3)3* → Al(CH3)3(g)", "rev-vdW-DF2": [1.47, 1.47, 2.9, 5.4, 7.2], "r²SCAN+rVV10": [1.67, 1.67, 0.7, 3.7, 5.7], "optB88-vdW": [1.43, 1.43, 3.3, 5.8, 7.5], "RPBE": [0.42, 0.42, 13.0, 13.1, 13.1], "log10_prefactor": 18.3}], "H2*": [{"step": "H2* → 2 H*", "rev-vdW-DF2": [-0.47, 0.01, 13.0, 13.1, 13.1], "r²SCAN+rVV10": [-0.49, 0.0, 13.0, 13.1, 13.1], "optB88-vdW": [-0.45, 0.03, 13.0, 13.1, 13.1], "RPBE": [-0.43, 0.02, 13.0, 13.1, 13.1], "bonds_at_the_saddle": "H–H 1.18 Å", "log10_prefactor": 13.2}, {"step": "H2* → H2(g)", "values": "as above"}], "Me-amd*": [{"step": "Me-amd* → CH3NC(CH3)NCH2* + H*", "values": "as above"}], "CO*": [{"step": "CO* → CO(g)", "values": "as above"}, {"step": "CO* → C* + O*", "rev-vdW-DF2": [1.41, 2.69, -16.0, -11.1, -7.7], "r²SCAN+rVV10": [1.41, 2.88, -17.9, -12.7, -9.0], "optB88-vdW": [1.26, 2.67, -15.8, -10.9, -7.5], "RPBE": [1.98, 3.08, -20.1, -14.5, -10.6], "bonds_at_the_saddle": "C–O 1.78 Å", "log10_prefactor": 12.6}], "CH3*": [{"step": "CH3* → CH2* + H*", "rev-vdW-DF2": [0.26, 0.64, 7.1, 8.1, 8.9], "r²SCAN+rVV10": [0.29, 0.7, 6.5, 7.6, 8.4], "optB88-vdW": [0.32, 0.71, 6.4, 7.5, 8.4], "RPBE": [0.34, 0.7, 6.5, 7.7, 8.5], "bonds_at_the_saddle": "C–H 1.73 Å", "log10_prefactor": 13.8}, {"step": "CH3* → CH3(g)", "rev-vdW-DF2": [1.93, 1.93, -3.2, 0.2, 2.5], "r²SCAN+rVV10": [1.9, 1.9, -2.9, 0.4, 2.7], "optB88-vdW": [1.83, 1.83, -2.2, 1.0, 3.3], "RPBE": [1.36, 1.36, 2.9, 5.2, 6.8], "log10_prefactor": 17.1}]}, "the_precursor_alone": {"about": "One dose and purge of the precursor on the clean face at 400 °C, in rev-vdW-DF2's simulation.", "gases_given_off_less_taken_up_per_nm2": {"CO(g)": 85000, "Rh(Me-amd)(CO)2(g)": -43000, "CH3NC(CH3)NCH2(g)": 23000, "H2(g)": 22000, "HCN(g)": 20000, "CH3CHNCH3(g)": 19000, "C2H2(g)": 350}, "left_on_each_nm2": {"CN*": 2.1, "C2*": 1.7}, "one_of_its_routes": "Rh(Me-amd)(CO)2(g) → Rh(s) + CH3NC(CH3)NCH2(g) + 2 CO(g) + 1/2 H2(g)", "steps": [{"step": "Rh(Me-amd)(CO)2(g) → Rh(Me-amd)(CO)2*", "values": "as above"}, {"step": "Rh(Me-amd)(CO)2* → Rh(CO)2* + Me-amd*", "values": "as above"}, {"step": "Me-amd* → CH3NC(CH3)NCH2* + H*", "values": "as above"}, {"step": "CH3NC(CH3)NCH2* → CH3NC(CH3)NCH2(g)", "values": "as above"}, {"step": "Rh(CO)2* → Rh(CO)* + CO*", "values": "as above"}, {"step": "Rh(CO)* → Rh* + CO*", "values": "as above"}, {"step": "CO* → CO(g)", "times": "2", "values": "as above"}, {"step": "2 H* → H2*", "times": "1/2", "values": "as above"}, {"step": "H2* → H2(g)", "times": "1/2", "values": "as above"}, {"step": "Rh* → Rh(s)", "values": "as above"}]}, "by_thermodynamics": {"about": "Each reactant's most favourable overall reaction by itself or with the film, whatever its rate, among the calculated solids and this network's gases, by rev-vdW-DF2's free energy at 300 °C.", "Rh(Me-amd)(CO)2": {"reaction": "10/3 RhAl(s) + Rh(Me-amd)(CO)2(g) → 2/3 Al2O3(s) + 2 AlN(s) + 13/3 Rh(s) + 15/4 C(s) + 9/4 CH4(g)", "electronic energy, and free energy at 200, 300 and 400 °C with each gas at 1 bar, in eV": {"rev-vdW-DF2": [-8.71, -8.67, -8.63, -8.59], "r²SCAN+rVV10": [-9.31, -9.28, -9.24, -9.19], "optB88-vdW": [-9.51, -9.48, -9.44, -9.39], "RPBE": [-5.64, -5.6, -5.56, -5.52]}, "agreement": "The functionals agree on the sign at 300 °C, where they differ by up to 3.88 eV, or 47% of its mean size."}, "Al(CH3)3": {"reaction": "Al(CH3)3(g) → 1/4 Al4C3(s) + 9/4 CH4(g)", "electronic energy, and free energy at 200, 300 and 400 °C with each gas at 1 bar, in eV": {"rev-vdW-DF2": [-1.58, -1.92, -1.98, -2.05], "r²SCAN+rVV10": [-1.71, -2.04, -2.11, -2.17], "optB88-vdW": [-1.54, -1.87, -1.94, -2.01], "RPBE": [-1.28, -1.62, -1.69, -1.75]}, "agreement": "The functionals agree on the sign at 300 °C, where they differ by up to 0.42 eV, or 22% of its mean size."}, "H2": "none"}, "decomposition_in_the_gas": {"method": "Single points in Gaussian bases in our DFT code, on PBE0-D3(BJ) structures, for the single steps that a search with the learned potential OrbMol-v2 found likeliest. Saddles have transition-state theory's rates, and bonds that break without one a ceiling, from rejoining at every collision. The rates are for 10 Pa of the vapour in 100 Pa of N2, and are forward ones alone, so less is lost where the products rejoin. Surfaces, chains and routes of several steps aren't counted, and can be far faster. Against 5 measured rates of silanes' and aluminium alkyls' eliminations at high pressure, the rates were off by a mean factor of 18.1 in ωB97M-V, 19.8 in PBE0-D3(BJ) and 86.0 in r²SCAN-D4. As free-energy barriers, in ωB97M-V, 8 differences between them of over 0.2 eV (0.68 on average) were 29% off, and 100% had the right sign. So ωB97M-V missed our pass mark (tenfold, with differences under 50% off and 85% right in sign). No transition metal's rate was checked, nor the slowing at low pressure. These rates aren't in the simulation.", "Rh(Me-amd)(CO)2": {"fastest_at_400_°C": "Rh(Me-amd)(CO)2 → Rh(Me-amd)(CO) + CO", "log10 of a ceiling on the calculated channels' forward rate per second at 200, 300 and 400 °C": {"ωB97M-V": [-3.4, 0.4, 3.0], "PBE0-D3(BJ)": [-6.4, -2.1, 0.9], "r²SCAN-D4": [-8.4, -3.7, -0.4], "ωB97M(2)": [-6.0, -1.8, 1.2], "CCSD(T)": [-5.2, -1.1, 1.8]}}, "Al(CH3)3": {"fastest_at_400_°C": "Al(CH3)3 → Al(CH3)2 + CH3", "log10 of a ceiling on the calculated channels' forward rate per second at 200, 300 and 400 °C": {"ωB97M-V": [-21.6, -14.8, -9.9], "PBE0-D3(BJ)": [-18.9, -12.6, -8.1], "r²SCAN-D4": [-17.6, -11.4, -7.1], "ωB97M(2)": [-21.1, -14.3, -9.6], "CCSD(T)": [-20.3, -13.7, -9.0]}}, "H2": {"fastest_at_400_°C": "H2 → 2 H", "log10 of a ceiling on the calculated channels' forward rate per second at 200, 300 and 400 °C": {"ωB97M-V": [-39.8, -31.6, -25.8], "PBE0-D3(BJ)": [-38.0, -30.1, -24.5], "r²SCAN-D4": [-39.4, -31.3, -25.6], "ωB97M(2)": [-39.8, -31.6, -25.8], "CCSD(T)": [-40.2, -31.9, -26.1]}}}}, "simulated_growth": {"about": "Simulated every 25 °C. Growth is the metal's atoms a nm² in the last cycle, and counts from 0.15. It's unlimited, as in chemical vapour deposition, if it's over 30 or if a dose of the precursor by itself still deposits over a quarter as much after 200 to 1,900 s of it, on the shared steps, which lack any traps or routes that this cycle's add. That deposit may then still be changing, by tenfold or more. What one reactant deposits otherwise is named at about that share, and etching is a net loss of the metal. Such rates assume an endless supply of gas. Self-limited growth needn't be saturated, since the cycle may clear the residues that stop a reactant by itself. A window is where growth is self-limited, the metal's share of the deposit is within 9 at.% of the film's, the precursor doesn't go on depositing with its residues, and no foreign solid is named. One is named only if it's favoured at the end of every dose (in unlimited growth, of the precursor's), among the elements and the incomplete set of compounds, nearly all binary, that were calculated. The face also has to hold over one atom a nm² of each of its foreign elements, even if only in whole ligands, so a solid may be favoured within a window too. Of several, the one that gains most for each of its atoms is named, though another may be more stable. All four functionals put every checked deposition from a halide, a carbonyl or RuO4 too far uphill, by about half of its enthalpy's mean size, so a lack of growth, or etching, may be false even where they agree.", "doubt": "Any metal from the precursor by itself grows at this compound face's rates, though it would soon cover the face, so such growth may be false. As the precursor lands, a ligand already lets go of much of its hold on the metal, so its binding includes that, and its first barriers aren't those of the whole molecule. Whether a search finds such a form is partly chance, and can make similar precursors' binding differ by over 2 eV. The precursor's carbon has no sink in the model's main runs, so any that stays shuts the face, and limits the growth by assumption. A lack of deposition by the precursor alone, or a window's upper end, is therefore no sign that it's stable. In the other limit, if its carbon can also become graphite with no barrier, which may be too easy, the precursor alone first goes on depositing at 100 °C in rev-vdW-DF2. Only bare C atoms and chains become graphite, so any other fragments can jam the face, and delay that by over 100 K.", "rev-vdW-DF2": {"outcomes": {"50 °C": "no growth of RhAl, with solid Al2O3 favoured", "75 °C": "unlimited growth, off the film's composition, with solid Al2O3 favoured", "100 to 175 °C": "unlimited growth, off the film's composition, with solid C favoured", "200 to 225 °C": "unlimited growth, off the film's composition, with solid AlN favoured", "250 to 425 °C": "unlimited growth, off the film's composition, with solid C favoured", "450 to 475 °C": "unlimited growth, with solid C favoured", "500 to 600 °C": "unlimited growth, off the film's composition, with solid C favoured", "625 to 650 °C": "unlimited growth, with solid C favoured"}, "°C": [100, 150, 200, 250, 300, 350, 400], "Rh in a cycle": [2.0, 31, 570, 4800, 18000, 30000, 43000], "Al in a cycle": [0, 0.16, 0.11, 6.0, 31, 260, 1800], "Rh from the precursor alone, with no sink for its carbon": [0.78, 30, 560, 4800, 18000, 30000, 42000], "Rh from the precursor alone, if its residues can form solids, and its carbon graphite, with no barrier": [0.78, 31, 570, 4800, 18000, 30000, 52000], "atoms from Al(CH3)3 alone, in one dose after a long exposure of the clean face": [0, 0, 0.025, 0.086, 0.56, 3.0, 13], "C left in broken ligands by its first dose": [0.016, 0.83, 3.4, 4.8, 4.7, 4.8, 5.6], "at_50_°C_where_the_cycles_give_no_growth": {"left_on_each_nm2": {"Al(CH3)*": 5.8, "Rh(CO)2*": 3.5, "H*": 0.95, "Al(Me-amd)*": 0.17}, "most_limiting_step": "Rh(CO)* → Rh* + CO*, in the dose and purge of Al(CH3)3. Its barrier on the bare face is 0.42 eV. Made ten times faster both ways, it raises the growth a few cycles later from 0.016 to 0.046, the most of 8 tried that pile up no residue. Over the last 20 of 200 more cycles the mean growth is 0.046 with that haste, and 0.016 without. It makes a bare adatom, which real growth may not need."}}, "r²SCAN+rVV10": {"outcomes": {"50 °C": "no growth of RhAl", "75 °C": "no growth of RhAl, with solid Al2O3 favoured", "100 to 150 °C": "unlimited growth, off the film's composition, with solid Al2O3 favoured", "175 °C": "unlimited growth, off the film's composition, with solid C favoured", "200 to 250 °C": "unlimited growth, off the film's composition, with solid Al2O3 favoured", "275 to 500 °C": "unlimited growth, off the film's composition, with solid C favoured", "525 °C": "unlimited growth, with solid C favoured", "550 to 650 °C": "unlimited growth, off the film's composition, with solid C favoured"}, "°C": [100, 150, 200, 250, 300, 350, 400], "Rh in a cycle": [1.2, 17, 360, 5000, 37000, 97000, 120000], "Al in a cycle": [0, 0.008, 0.019, 2.1, 10, 37, 250], "Rh from the precursor alone, with no sink for its carbon": [0.4, 17, 360, 5000, 37000, 97000, 120000], "Rh from the precursor alone, if its residues can form solids, and its carbon graphite, with no barrier": [0.4, 17, 360, 5000, 37000, 97000, 120000], "atoms from Al(CH3)3 alone, in one dose after a long exposure of the clean face": [0, 0, 0, 0.025, 0.18, 1.3, 5.9], "C left in broken ligands by its first dose": [0.013, 0.021, 0.12, 0.62, 2.2, 4.3, 4.6], "at_75_°C_where_the_cycles_give_no_growth": {"left_on_each_nm2": {"Al(CH3)*": 6.3, "H*": 5.6, "Rh(CO)2*": 3.4, "AlH(CH3)*": 1.1}, "most_limiting_step": "Rh(CO)* → Rh* + CO*, in the dose and purge of Al(CH3)3. Its barrier on the bare face is 0.38 eV. Made ten times faster both ways, it raises the growth a few cycles later from 0.13 to 0.41, the most of 5 tried that pile up no residue. Over the last 20 of 200 more cycles the mean growth is 0.41 with that haste, and 0.13 without. It makes a bare adatom, which real growth may not need."}}, "optB88-vdW": {"outcomes": {"50 °C": "no growth of RhAl, with solid Al2O3 favoured", "75 to 400 °C": "unlimited growth, off the film's composition, with solid C favoured", "425 to 650 °C": "unlimited growth, with solid C favoured"}, "°C": [100, 150, 200, 250, 300, 350, 400], "Rh in a cycle": [4.5, 64, 290, 1800, 7000, 13000, 12000], "Al in a cycle": [0.013, 0, 1.1, 6.2, 28, 230, 1600], "Rh from the precursor alone, with no sink for its carbon": [1.7, 24, 250, 1600, 6800, 13000, 11000], "Rh from the precursor alone, if its residues can form solids, and its carbon graphite, with no barrier": [1.7, 26, 250, 1800, 7000, 14000, 24000], "atoms from Al(CH3)3 alone, in one dose after a long exposure of the clean face": [0, 0, 0, 0.011, 0.062, 0.027, 0.011], "C left in broken ligands by its first dose": [0.2, 8.6, 13, 4.9, 4.9, 5.2, 7.5], "at_50_°C_where_the_cycles_give_no_growth": {"left_on_each_nm2": {"Al(CH3)*": 5.1, "Rh(CO)2*": 3.5, "Al(Me-amd)*": 0.47, "H*": 0.11}, "most_limiting_step": "Rh(CO)* → Rh* + CO*, in the dose and purge of Rh(Me-amd)(CO)2. Its barrier on the bare face is 0.46 eV. Made ten times faster both ways, it raises the growth a few cycles later from 0.05 to 0.15, the most of 7 tried that pile up no residue. Over the last 20 of 200 more cycles the mean growth is 0.15 with that haste, and 0.05 without. It makes a bare adatom, which real growth may not need."}}, "RPBE": {"outcomes": {"50 °C": "no growth of RhAl", "75 to 425 °C": "unlimited growth, off the film's composition, with solid C favoured", "450 to 475 °C": "unlimited growth, off the film's composition", "500 to 650 °C": "unlimited growth, off the film's composition, with solid C favoured"}, "°C": [100, 150, 200, 250, 300, 350, 400], "Rh in a cycle": [2.6, 62, 600, 2700, 9000, 18000, 33000], "Al in a cycle": [0, 0, 0, 0, 0, 0.0071, 0.2], "Rh from the precursor alone, with no sink for its carbon": [2.5, 62, 600, 2700, 9000, 18000, 33000], "Rh from the precursor alone, if its residues can form solids, and its carbon graphite, with no barrier": [2.5, 62, 600, 2700, 9000, 18000, 34000], "C left in broken ligands by its first dose": [0, 0, 0, 0.0087, 0.13, 0.23, 0.38], "at_50_°C_where_the_cycles_give_no_growth": {"left_on_each_nm2": {"Al(Me-amd)*": 3.1, "C2H2*": 2.4, "CO*": 1.6, "Rh*": 0.11}, "most_limiting_step": "None was confirmed. Making CO* → CO(g) ten times faster both ways raises the growth a few cycles later from 0.074 to 0.19, the most of 21 tried that pile up no residue, but that gain fades. Over the last 20 of 200 more cycles the mean growth is 0.05 with that haste, and 0.046 without. No other step was followed so long."}}, "rev-vdW-DF2, if every adsorbate crowds every other": {"50 °C": "no growth of RhAl, with solid Al2O3 favoured", "75 to 100 °C": "no growth of RhAl", "125 to 175 °C": "unlimited growth, off the film's composition, with solid C favoured", "200 °C": "unlimited growth, off the film's composition, with solid AlN favoured", "225 to 600 °C": "unlimited growth, off the film's composition, with solid C favoured", "625 to 650 °C": "unlimited growth, with solid C favoured"}}, "one_simulated_cycle": {"about": "Cycle 100 of rev-vdW-DF2's simulation at 75 °C, on each nm². Only the largest amounts are given.", "doses": [{"dose": "Rh(Me-amd)(CO)2", "gases_given_off_less_taken_up": {"CO(g)": 0.41, "Rh(Me-amd)(CO)2(g)": -0.23, "CH3NC(CH3)NCH2(g)": 0.23, "H2(g)": 0.19}, "left_after_its_purge": {"Al(CH3)*": 7.2, "Rh(CO)2*": 3.5, "H*": 0.3, "CO*": 0.051}, "change_in_solids": {"Rh(s)": 0.07}}, {"dose": "Al(CH3)3", "gases_given_off_less_taken_up": {"H2(g)": 0.081, "CO(g)": 0.031, "CH4(g)": 0.006}, "left_after_its_purge": {"Al(CH3)*": 7.2, "Rh(CO)2*": 3.4, "CO*": 0.2, "H*": 0.14}, "change_in_solids": {"Rh(s)": 0.088}}, {"dose": "H2", "gases_given_off_less_taken_up": {"H2(g)": -0.16, "CO(g)": 0.026}, "left_after_its_purge": {"Al(CH3)*": 7.2, "Rh(CO)2*": 3.3, "H*": 0.44, "CO*": 0.32}, "change_in_solids": {"Rh(s)": 0.076}}], "atoms_still_piling_up_in_each_cycle": {"H": 0.0082}}, "simulated_window_up_to_400_°C": {"rev-vdW-DF2": "none", "r²SCAN+rVV10": "none", "optB88-vdW": "none", "RPBE": "none", "agreement": "No functional has one.", "rev-vdW-DF2, if every adsorbate crowds every other": "none"}}